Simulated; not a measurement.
{"material": "NaTaO₃/La₀.₅Bi₀.₅ScO₃ on GdScO₃(001)", "family": "junctions of perovskite oxides", "design": {"substrate": "GdScO3", "face": "001", "first": "NaTaO3", "second": "La0.5Bi0.5ScO3"}, "junction": "NaTaO₃/La₀.₅Bi₀.₅ScO₃ on GdScO₃(001)", "structure": "perovskite", "substrate": "GdScO₃", "face": "(001)", "method": {"program": "dft", "version": "0.2.0 for most permittivities and relaxations of superlattices", "settings": "PAW at 520 eV. Each layer is relaxed in r²SCAN as a strained bulk crystal. Its band edges are those of a dielectric-dependent hybrid, which is PBE0 with its share of exact exchange set once to the inverse of the layer's electronic permittivity in r²SCAN. r²SCAN adds the shifts from a finer k-mesh and from spin–orbit coupling. The potentials at the atoms of an r²SCAN superlattice line up the two layers, whose middles are held while the interfaces relax, and the barriers are the mean of its two interfaces'."}, "check_against_measurements": {"summary": "The barrier for holes was compared with five measured junctions (Schafranek et al., 2011; Treske et al., 2015; Baniecki et al., 2017; Kim et al., 2019; Hoffmann et al., 2026), which are too few for a verdict. Two of the five are photoemission values that their authors think 0.3 and 0.4 eV too small, and two more junctions were left out since laboratories disagree. Its mean error was 0.58 eV in a value, more than the measured values' mean size of 0.34 eV, and 0.43 eV in a change between two junctions, which beats predicting no change (0.73 eV) only through one of the five. Two barriers calculated as 1.1 eV were measured as 0.16 and 0.30 eV, and one calculated as −0.54 eV as 0.15 eV. HSE06, which hadn't been chosen beforehand, did better on the same five, with 0.37 eV in a value and 0.16 eV in a change. The barrier for electrons did worse than predicting no change, with a mean error of 1.2 eV on six junctions, whose values were derived from valence offsets and gaps, or from tunnelling fits that their authors call underestimates (Kim et al., 2017 and 2019; Cho et al., 2021). Alloys and the gaps are unchecked.", "properties": {"barrier for holes": {"bar": "missed, with too few cases, an error in a change of 0.43 eV, against a bar of 0.35 and 0.73 for predicting no change, and an error in a value of 0.58 eV, against a bar of 0.17", "least_change_taken_as_resolved": "0.75 eV"}}, "failed": {"barrier for electrons": "an error in a change of 0.83 eV, against a bar of 0.13 and 0.27 for predicting no change"}}, "warnings": "An alloy is one small ordered cell, the interfaces are undoped, and the atoms don't vibrate. Whether a layer could be grown, or would relax its strain, separate or take another structure, is untested. Each bulk layer keeps a centre of inversion, so a ferroelectric is calculated unpolarised. The superlattice's free planes can polarise. In five junctions with a titanate, barring their moves in the plane changed the r²SCAN line-up by up to 0.05 eV. Relaxed in the DFT code's r²SCAN, eleven alloys' lattice constants lay from 0.1% below to 0.8% above the interpolated ones, so an alloy's strains can be out by that much. Two B cations in equal amounts are in rock-salt order, whose gap may be far from a random alloy's. The layers share an AO plane at one interface and a BO₂ plane at the other, and the barriers are the mean of the two. Those planes leave no charge even where the cations' valences differ, so any electron gas is left out.", "definitions": "The barrier for electrons is the second layer's conduction edge less the first's, and that for holes is the first's valence edge less the second's. Of the four methods, the last is the result, and the only one that the check against measurements speaks of. The substrate only sets the lattice in the plane. Strain is positive under tension, against a lattice that in an alloy is interpolated linearly between calculated ones.", "barriers_from_the_first_layer_into_the_second_eV": {"r²SCAN": {"electrons": 1.184, "holes": -0.597}, "HSE06": {"electrons": 1.158, "holes": -0.819}, "dielectric-dependent hybrid": {"electrons": 1.076, "holes": -0.888}, "that hybrid with spin–orbit coupling": {"electrons": 0.521, "holes": -0.896}}, "calculated_alignment": "staggered (type II)", "layers": [{"material": "NaTaO₃", "is_an_ordered_model_of_an_alloy": false, "strains_along_the_cell_vectors_in_the_plane_percent": [2.02, 2.02], "principal_strains_in_the_plane_percent": [2.02, 2.02], "strain_along_the_growth_percent": -0.45, "mean_bonds_A": {"Ta–O": 1.991}, "mean_B_O_B_angles_degrees": {"in the plane": 163.4, "across the plane": 157.0}, "electronic_permittivity_r2scan": 4.76, "share_of_exact_exchange": 0.21, "orbitals_of_the_edges_r2scan": {"valence": {"O 2p": 0.999}, "conduction": {"O 2p": 0.023, "Ta 5d": 0.973}}, "gap_eV": {"r²SCAN": 2.913, "HSE06": 3.877, "dielectric-dependent hybrid": 4.274, "that hybrid with spin–orbit coupling": 4.162}, "structure_before_relaxing_A": {"symbols": ["O", "O", "O", "O", "O", "O", "O", "O", "O", "O", "O", "O", "Ta", "Ta", "Ta", "Ta", "Na", "Na", "Na", "Na"], "cell": [[5.601, 0.0, 0.0], [0.0, 5.601, 0.0], [0.0, 0.0, 7.672299]], "positions": [[1.260225, 1.540275, -0.191784], [4.060725, 1.260225, 0.191784], [1.540275, 4.340775, -0.191784], [4.340775, 4.060725, 0.191784], [0.280085, 0.0, 1.918075], [2.520415, 2.8005, 1.918075], [1.260225, 1.540275, 4.027933], [4.060725, 1.260225, 3.644366], [1.540275, 4.340775, 4.027933], [4.340775, 4.060725, 3.644366], [-0.280085, 0.0, 5.754224], [3.080585, 2.8005, 5.754224], [0.0, 0.0, 0.0], [2.8005, 2.8005, 0.0], [0.0, 0.0, 3.83615], [2.8005, 2.8005, 3.83615], [2.8005, 0.0, 1.918075], [0.0, 2.8005, 1.918075], [2.8005, 0.0, 5.754224], [0.0, 2.8005, 5.754224]]}, "structure_after_relaxing_A": {"symbols": ["O", "O", "O", "O", "O", "O", "O", "O", "O", "O", "O", "O", "Ta", "Ta", "Ta", "Ta", "Na", "Na", "Na", "Na"], "cell": [[5.601, 0.0, 0.0], [0.0, 5.601, 0.0], [0.0, 0.0, 7.729852]], "positions": [[1.336315, 1.463524, 7.455455], [4.136815, 1.336976, 0.274397], [1.464185, 4.264024, 7.455455], [4.264685, 4.137476, 0.274397], [0.392176, 0.026756, 1.932463], [2.408324, 2.827256, 1.932463], [1.336315, 1.463524, 4.139323], [4.136815, 1.336976, 3.590529], [1.464185, 4.264024, 4.139323], [4.264685, 4.137476, 3.590529], [5.208824, -0.026756, 5.797389], [3.192676, 2.773744, 5.797389], [0.0, 0.0, 0.0], [2.8005, 2.8005, 0.0], [0.0, 0.0, 3.864926], [2.8005, 2.8005, 3.864926], [2.840481, -0.05126, 1.932463], [-0.039981, 2.74924, 1.932463], [2.760519, 0.05126, 5.797389], [0.039981, 2.85176, 5.797389]]}}, {"material": "La₀.₅Bi₀.₅ScO₃", "is_an_ordered_model_of_an_alloy": true, "strains_along_the_cell_vectors_in_the_plane_percent": [-1.99, -1.99], "principal_strains_in_the_plane_percent": [-1.99, -1.99], "strain_along_the_growth_percent": 2.0, "mean_bonds_A": {"Sc–O": 2.097}, "mean_B_O_B_angles_degrees": {"in the plane": 145.2, "across the plane": 148.8}, "electronic_permittivity_r2scan": 5.34, "share_of_exact_exchange": 0.187, "orbitals_of_the_edges_r2scan": {"valence": {"O 2p": 0.788, "La 5d": 0.007, "La 4f": 0.01, "Bi 6s": 0.175, "Bi 6p": 0.013}, "conduction": {"O 2s": 0.062, "O 2p": 0.144, "Sc 3d": 0.201, "La 5d": 0.021, "La 4f": 0.028, "Bi 6p": 0.529}}, "gap_eV": {"r²SCAN": 3.5, "HSE06": 4.216, "dielectric-dependent hybrid": 4.463, "that hybrid with spin–orbit coupling": 3.787}, "structure_before_relaxing_A": {"symbols": ["O", "O", "O", "O", "O", "O", "O", "O", "O", "O", "O", "O", "Sc", "Sc", "Sc", "Sc", "La", "Bi", "La", "Bi"], "cell": [[5.601, 0.0, 0.0], [0.0, 5.601, 0.0], [0.0, 0.0, 8.1803]], "positions": [[1.260225, 1.540275, -0.204513], [4.060725, 1.260225, 0.204513], [1.540275, 4.340775, -0.204513], [4.340775, 4.060725, 0.204513], [0.280042, 0.0, 2.045075], [2.520458, 2.8005, 2.045075], [1.260225, 1.540275, 4.294663], [4.060725, 1.260225, 3.885637], [1.540275, 4.340775, 4.294663], [4.340775, 4.060725, 3.885637], [-0.280042, 0.0, 6.135225], [3.080542, 2.8005, 6.135225], [0.0, 0.0, 0.0], [2.8005, 2.8005, 0.0], [0.0, 0.0, 4.09015], [2.8005, 2.8005, 4.09015], [2.8005, 0.0, 2.045075], [0.0, 2.8005, 2.045075], [2.8005, 0.0, 6.135225], [0.0, 2.8005, 6.135225]]}, "structure_after_relaxing_A": {"symbols": ["O", "O", "O", "O", "O", "O", "O", "O", "O", "O", "O", "O", "Sc", "Sc", "Sc", "Sc", "La", "Bi", "La", "Bi"], "cell": [[5.601, 0.0, 0.0], [0.0, 5.601, 0.0], [0.0, 0.0, 8.243889]], "positions": [[1.104606, 1.69865, 7.73238], [3.863444, 1.075357, 0.340624], [1.737556, 4.525643, 7.903265], [4.496394, 3.90235, 0.511509], [0.506637, 0.175348, 2.060972], [2.197285, 2.914968, 2.060972], [1.104606, 1.69865, 4.633453], [3.863444, 1.075357, 3.781321], [1.737556, 4.525643, 4.462568], [4.496394, 3.90235, 3.610435], [5.094363, -0.175348, 6.182917], [3.403715, 2.686032, 6.182917], [-0.0, 0.0, 0.0], [2.8005, 2.8005, 0.0], [-0.0, 0.0, 4.121944], [2.8005, 2.8005, 4.121944], [2.850723, -0.21448, 2.060972], [-0.05685, 2.616617, 2.060972], [2.750277, 0.21448, 6.182917], [0.05685, 2.984383, 6.182917]]}}], "superlattice": {"thicknesses_A": {"La₀.₅Bi₀.₅ScO₃": 22.7, "NaTaO₃": 25.1}, "atoms_held": [1, 3, 6, 8, 11, 14, 17, 20, 23, 26, 29, 31, 34, 36, 39, 42, 45, 48, 51, 53, 56, 59, 63, 66, 70, 73, 76, 79, 82, 85, 89, 92, 95, 98, 102, 105, 108, 111, 115, 118], "structure_before_relaxing_A": {"symbols": ["O", "O", "O", "O", "O", "O", "O", "O", "O", "O", "O", "O", "O", "O", "O", "O", "O", "O", "O", "O", "O", "O", "O", "O", "O", "O", "O", "O", "O", "O", "O", "O", "O", "Sc", "Sc", "Sc", "Sc", "Sc", "Sc", "Sc", "Sc", "Sc", "Sc", "Sc", "La", "La", "La", "Bi", "Bi", "Bi", "La", "La", "Bi", "Bi", "Bi", "O", "O", "O", "O", "O", "O", "O", "O", "O", "O", "O", "O", "O", "O", "O", "O", "O", "O", "O", "O", "O", "O", "O", "O", "O", "O", "O", "O", "O", "O", "O", "O", "O", "O", "O", "O", "O", "O", "O", "Ta", "Ta", "Ta", "Ta", "Ta", "Ta", "Ta", "Ta", "Ta", "Ta", "Ta", "Ta", "Ta", "Na", "Na", "Na", "Na", "Na", "Na", "Na", "Na", "Na", "Na", "Na", "Na", "Na"], "cell": [[5.601, 0.0, 0.0], [0.0, 5.601, 0.0], [0.0, 0.0, 47.792714]], "positions": [[1.104606, 1.69865, 47.281205], [1.104606, 1.69865, 7.73238], [1.104606, 1.69865, 15.976269], [3.863444, 1.075357, 8.584513], [3.863444, 1.075357, 16.828402], [1.737556, 4.525643, 47.45209], [1.737556, 4.525643, 7.903265], [1.737556, 4.525643, 16.147154], [4.496394, 3.90235, 8.755398], [4.496394, 3.90235, 16.999287], [0.506637, 0.175348, 2.060972], [0.506637, 0.175348, 10.304861], [0.506637, 0.175348, 18.54875], [2.197285, 2.914968, 2.060972], [2.197285, 2.914968, 10.304861], [2.197285, 2.914968, 18.54875], [1.104606, 1.69865, 4.633453], [1.104606, 1.69865, 12.877342], [1.104606, 1.69865, 21.121231], [3.863444, 1.075357, 3.781321], [3.863444, 1.075357, 12.02521], [3.863444, 1.075357, 20.269099], [1.737556, 4.525643, 4.462568], [1.737556, 4.525643, 12.706457], [1.737556, 4.525643, 20.950346], [4.496394, 3.90235, 3.610435], [4.496394, 3.90235, 11.854324], [4.496394, 3.90235, 20.098213], [5.094363, 5.425652, 6.182917], [5.094363, 5.425652, 14.426806], [3.403715, 2.686032, 6.182917], [3.403715, 2.686032, 14.426806], [3.403715, 2.686032, 22.670695], [0.0, 0.0, 0.0], [0.0, 0.0, 8.243889], [0.0, 0.0, 16.487778], [2.8005, 2.8005, 8.243889], [2.8005, 2.8005, 16.487778], [0.0, 0.0, 4.121944], [0.0, 0.0, 12.365833], [0.0, 0.0, 20.609722], [2.8005, 2.8005, 4.121944], [2.8005, 2.8005, 12.365833], [2.8005, 2.8005, 20.609722], [2.850723, 5.38652, 2.060972], [2.850723, 5.38652, 10.304861], [2.850723, 5.38652, 18.54875], [5.54415, 2.616617, 2.060972], [5.54415, 2.616617, 10.304861], [5.54415, 2.616617, 18.54875], [2.750277, 0.21448, 6.182917], [2.750277, 0.21448, 14.426806], [0.05685, 2.984383, 6.182917], [0.05685, 2.984383, 14.426806], [0.05685, 2.984383, 22.670695], [1.336315, 1.463524, 24.328761], [1.336315, 1.463524, 32.058613], [1.336315, 1.463524, 39.788465], [4.136815, 1.336976, 24.877555], [4.136815, 1.336976, 32.607407], [4.136815, 1.336976, 40.337259], [4.136815, 1.336976, 0.274397], [1.464185, 4.264024, 24.328761], [1.464185, 4.264024, 32.058613], [1.464185, 4.264024, 39.788465], [4.264685, 4.137476, 24.877555], [4.264685, 4.137476, 32.607407], [4.264685, 4.137476, 40.337259], [4.264685, 4.137476, 0.274397], [0.392176, 0.026756, 26.535621], [0.392176, 0.026756, 34.265473], [0.392176, 0.026756, 41.995325], [2.408324, 2.827256, 26.535621], [2.408324, 2.827256, 34.265473], [2.408324, 2.827256, 41.995325], [1.336315, 1.463524, 28.742481], [1.336315, 1.463524, 36.472333], [1.336315, 1.463524, 44.202185], [4.136815, 1.336976, 28.193687], [4.136815, 1.336976, 35.923539], [4.136815, 1.336976, 43.653391], [1.464185, 4.264024, 28.742481], [1.464185, 4.264024, 36.472333], [1.464185, 4.264024, 44.202185], [4.264685, 4.137476, 28.193687], [4.264685, 4.137476, 35.923539], [4.264685, 4.137476, 43.653391], [5.208824, 5.574244, 22.670695], [5.208824, 5.574244, 30.400547], [5.208824, 5.574244, 38.130399], [5.208824, 5.574244, 45.860251], [3.192676, 2.773744, 30.400547], [3.192676, 2.773744, 38.130399], [3.192676, 2.773744, 45.860251], [0.0, -0.0, 24.603158], [0.0, -0.0, 32.33301], [0.0, -0.0, 40.062862], [2.8005, 2.8005, 24.603158], [2.8005, 2.8005, 32.33301], [2.8005, 2.8005, 40.062862], [2.8005, 2.8005, 0.0], [0.0, -0.0, 28.468084], [0.0, -0.0, 36.197936], [0.0, -0.0, 43.927788], [2.8005, 2.8005, 28.468084], [2.8005, 2.8005, 36.197936], [2.8005, 2.8005, 43.927788], [2.840481, 5.54974, 26.535621], [2.840481, 5.54974, 34.265473], [2.840481, 5.54974, 41.995325], [5.561019, 2.74924, 26.535621], [5.561019, 2.74924, 34.265473], [5.561019, 2.74924, 41.995325], [2.760519, 0.05126, 22.670695], [2.760519, 0.05126, 30.400547], [2.760519, 0.05126, 38.130399], [2.760519, 0.05126, 45.860251], [0.039981, 2.85176, 30.400547], [0.039981, 2.85176, 38.130399], [0.039981, 2.85176, 45.860251]]}, "structure_after_relaxing_A": {"symbols": ["O", "O", "O", "O", "O", "O", "O", "O", "O", "O", "O", "O", "O", "O", "O", "O", "O", "O", "O", "O", "O", "O", "O", "O", "O", "O", "O", "O", "O", "O", "O", "O", "O", "Sc", "Sc", "Sc", "Sc", "Sc", "Sc", "Sc", "Sc", "Sc", "Sc", "Sc", "La", "La", "La", "Bi", "Bi", "Bi", "La", "La", "Bi", "Bi", "Bi", "O", "O", "O", "O", "O", "O", "O", "O", "O", "O", "O", "O", "O", "O", "O", "O", "O", "O", "O", "O", "O", "O", "O", "O", "O", "O", "O", "O", "O", "O", "O", "O", "O", "O", "O", "O", "O", "O", "O", "Ta", "Ta", "Ta", "Ta", "Ta", "Ta", "Ta", "Ta", "Ta", "Ta", "Ta", "Ta", "Ta", "Na", "Na", "Na", "Na", "Na", "Na", "Na", "Na", "Na", "Na", "Na", "Na", "Na"], "cell": [[5.601, 0.0, 0.0], [0.0, 5.601, 0.0], [0.0, 0.0, 47.792714]], "positions": [[1.161891, 1.776473, 47.577911], [1.104606, 1.69865, 7.73238], [1.093298, 1.709246, 15.995997], [3.863444, 1.075357, 8.584513], [3.842726, 1.067561, 16.810666], [1.805234, 4.519381, 47.624122], [1.737556, 4.525643, 7.903265], [1.723383, 4.528112, 16.14084], [4.496394, 3.90235, 8.755398], [4.462263, 3.93624, 17.022482], [0.480377, 0.206017, 2.076201], [0.506637, 0.175348, 10.304861], [0.497229, 0.198565, 18.553561], [2.273214, 2.90621, 2.028376], [2.197285, 2.914968, 10.304861], [2.228468, 2.961103, 18.562302], [1.120229, 1.706713, 4.633039], [1.104606, 1.69865, 12.877342], [0.997327, 1.796299, 20.822871], [3.904633, 1.122944, 3.763669], [3.863444, 1.075357, 12.02521], [3.87603, 1.106382, 20.159101], [1.759991, 4.55497, 4.426145], [1.737556, 4.525643, 12.706457], [1.570096, 4.422224, 21.121691], [4.482501, 3.929145, 3.628735], [4.496394, 3.90235, 11.854324], [4.532403, 3.874403, 20.316032], [5.097491, 5.439258, 6.185463], [5.094363, 5.425652, 14.426806], [3.403433, 2.685663, 6.183388], [3.403715, 2.686032, 14.426806], [3.183799, 2.64807, 22.710179], [0.029781, -0.001281, -0.010875], [0.0, 0.0, 8.243889], [-0.016221, -0.00998, 16.475957], [2.8005, 2.8005, 8.243889], [2.817805, 2.813436, 16.490585], [-0.001299, -0.003821, 4.12726], [0.0, 0.0, 12.365833], [-0.020501, 0.072463, 20.620212], [2.812839, 2.820332, 4.117614], [2.8005, 2.8005, 12.365833], [2.8078, 2.757931, 20.650175], [2.839595, 5.417059, 2.092276], [2.850723, 5.38652, 10.304861], [2.859877, 5.388522, 18.508154], [5.513671, 2.57175, 2.028585], [5.54415, 2.616617, 10.304861], [5.619087, 2.556845, 18.621702], [2.749882, 0.2181, 6.185545], [2.750277, 0.21448, 14.426806], [0.053563, 2.971871, 6.177353], [0.05685, 2.984383, 14.426806], [0.139096, 3.206802, 22.351247], [1.36957, 1.391318, 24.335129], [1.336315, 1.463524, 32.058613], [1.469001, 1.30956, 39.787134], [4.182606, 1.365052, 24.952313], [4.136815, 1.336976, 32.607407], [4.273353, 1.460402, 40.339971], [3.975006, 1.315031, 0.487803], [1.410257, 4.185706, 24.281389], [1.464185, 4.264024, 32.058613], [1.323894, 4.104169, 39.788735], [4.206787, 4.158841, 24.916329], [4.264685, 4.137476, 32.607407], [4.109338, 4.257999, 40.336583], [4.378269, 3.987985, 0.535298], [0.401981, -0.109371, 26.53974], [0.392176, 0.026756, 34.265473], [0.383929, -0.078355, 41.987802], [2.384171, 2.729905, 26.543971], [2.408324, 2.827256, 34.265473], [2.394367, 2.720517, 41.991066], [1.495225, 1.27862, 28.735265], [1.336315, 1.463524, 36.472333], [1.332435, 1.427727, 44.223936], [4.303414, 1.478498, 28.184835], [4.136815, 1.336976, 35.923539], [4.126828, 1.292426, 43.657096], [1.299947, 4.083183, 28.751367], [1.464185, 4.264024, 36.472333], [1.485634, 4.223192, 44.195466], [4.093592, 4.280511, 28.196395], [4.264685, 4.137476, 35.923539], [4.26242, 4.074952, 43.627967], [5.135008, 5.470677, 22.71504], [5.208156, 5.580369, 30.398448], [5.208824, 5.574244, 38.130399], [5.174482, 5.440874, 45.8135], [3.18745, 2.769897, 30.399248], [3.192676, 2.773744, 38.130399], [3.221411, 2.710655, 45.878158], [-0.015439, 0.117628, 24.621261], [0.0, 0.0, 32.33301], [0.003034, 0.077514, 40.079532], [2.83843, 2.877685, 24.603514], [2.8005, 2.8005, 32.33301], [2.793909, 2.875187, 40.048804], [2.745478, 2.824025, -0.05616], [0.003104, 0.087927, 28.469096], [0.0, 0.0, 36.197936], [-0.012178, 0.066523, 43.967016], [2.783468, 2.890204, 28.462439], [2.8005, 2.8005, 36.197936], [2.805301, 2.862477, 43.886957], [2.821069, 5.756343, 26.598776], [2.840481, 5.54974, 34.265473], [2.819854, 5.714849, 41.959246], [5.576167, 2.97803, 26.587726], [5.561019, 2.74924, 34.265473], [5.575412, 2.931799, 41.947371], [2.77356, 0.167128, 22.640809], [2.772229, 0.061047, 30.427102], [2.760519, 0.05126, 38.130399], [2.793848, 0.104821, 45.761825], [0.019911, 2.857991, 30.429938], [0.039981, 2.85176, 38.130399], [0.006612, 2.936632, 45.759295]]}}, "run_times": ["r²SCAN relaxation of a strained layer in the DFT code, 4 runs (20 atoms): 27 to 118 s each on 16 vCPUs (AMD EPYC, Intel Xeon).", "r²SCAN bands and permittivity of a strained layer in the DFT code, 2 runs (20 atoms): 88 to 147 s each on 16 vCPUs (AMD EPYC, Intel Xeon).", "r²SCAN, HSE06, dielectric-dependent hybrid and spin–orbit levels of a strained layer in the DFT code, 2 runs (20 atoms): 146 to 150 s each on 16 vCPUs (AMD EPYC, Intel Xeon).", "r²SCAN relaxation of the superlattice (120 atoms): 489 s on 16 vCPUs (Intel Xeon)."]}